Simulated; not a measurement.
{"formula": "Y2Au3Zn2", "space_group": "Cmcm", "property": "Mössbauer parameters", "of": {"nucleus": "197Au"}, "method": {"name": "r²SCAN", "program": "dft", "known_error": "Those of linear gold(I) were 11 to 38% too small, and those of square-planar gold(III) up to 1.9 mm/s off, most of all where the measured one is near zero."}, "notes": ["Spin–orbit coupling is left out, which can move the gradients at and beside Au. In our tests it moved some heavy elements' by next to nothing, and Bi's in Bi₂Se₃ by over half.", "Where the asymmetry is near 1, the signs and Vzz's axis say little.", "The line was fitted to shifts from −1.47 to +2.45 mm/s, so one outside that range may be further off."], "structure": {"cell": {"a": 4.028, "b": 19.229, "c": 7.444}, "sites": [["Y", "4c", 0, 0.058, 0.25], ["Y", "4c", 0, 0.8465, 0.25], ["Au", "4c", 0, 0.2277, 0.25], ["Au", "8f", 0, 0.4346, 0.0599], ["Zn", "8f", 0, 0.3077, 0.555]], "relaxed_in": "r²SCAN", "starting_structure": "a calculated one from the Alexandria database"}, "values": {"sites": {"Au1": {"isomer_shift_mm_per_s": null, "quadrupole_splitting_mm_per_s": 1.18, "Vzz_1e21_V_per_m2": 10.6, "asymmetry": 0.58, "Vzz_axis": "along b"}, "Au2": {"isomer_shift_mm_per_s": null, "quadrupole_splitting_mm_per_s": 3.05, "Vzz_1e21_V_per_m2": 25.6, "asymmetry": 0.89, "Vzz_axis": "along a"}}}, "ground_state": {"method": "r²SCAN", "program": "dft", "energy_above_hull_meV_per_atom": 42, "magnetic_order": "none"}, "notes_on_the_results": {"notes": ["The parameters are for atoms at rest. Velocities are for the γ ray of 77.3 keV. The splitting has the sign of eQVzz, for the ground level's tabulated quadrupole moment Q of +547 mb (Stone, IAEA, INDC(NDS)-0833, 2021). A site's number counts its element's sites in the structure's order.", "At Au1 the isomer shift comes out as +5.16 mm/s.", "At Au2 the isomer shift comes out as +5.52 mm/s.", "By Löwdin's projections in the DFT code, Au1's d orbitals hold 9.71 electrons, and dxy + dx²−y² − (dxz + dyz)/2 − dz² is +0.01, with z along the axis of Vzz; Au2's d orbitals hold 9.63 electrons, and dxy + dx²−y² − (dxz + dyz)/2 − dz² is 0.00, with z along the axis of Vzz. These counts move charge from anions to cations, so they compare only between sites with like neighbours, and to about 0.03 electron. A positive imbalance makes Vzz more positive, but uneven p orbitals, which aren't counted, often outweigh it.", "The isomer shift is against a source in Pt, from the density at the nucleus by a straight line that is fitted to the measured shifts of 12 sites. It misses those by nearly a fifth of their range, so the shift isn't given as a value."]}, "run_times": {"this_property": ["r²SCAN single point with electric field gradients (14 atoms, 756 k-points): 2.2 min on 4 vCPUs (Intel Xeon).", "r²SCAN single point with electric field gradients on a coarser k-mesh as a check (14 atoms, 320 k-points): 78 s on 4 vCPUs (Intel Xeon).", "r²SCAN single point (14 atoms, 320 k-points): 18 s on 16 vCPUs (AMD EPYC).", "Together these used 19 vCPU-minutes."]}}